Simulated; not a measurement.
{"series": "Bi in conducting nitrides, on a non-metal's site", "what_changes": "the host", "about": "These values are gathered from the members' own records, and the series may have further members that aren't given here. A pair of members is compared in the methods that have both. The methods disagree on it if two put it in opposite orders, each by more than any stated margin, and it's otherwise too close to tell if one is within that margin. Signs are counted likewise. A percentage is null where the mean size is within the margin. Agreement between methods doesn't show that they're right.", "quantities": [{"quantity": "the solution energy from the guest's element, with the replaced atom going to its own pure element, in eV", "methods_and_checks": ["Calculated in the DFT code at 0 K, at r²SCAN's structures, which began from a learned potential's search. The other methods are single points. These solution energies haven't been checked against measurements."], "members": [{"member": "TiN (N site)", "r²SCAN": 13.32, "PBEsol": 12.8, "RPBE": 11.91, "optB86b-vdW": 12.75}, {"member": "Ti₂AlN (N site)", "r²SCAN": 11.85, "PBEsol": 11.54, "RPBE": 10.72, "optB86b-vdW": 11.42}, {"member": "Ti₂N (N site)", "r²SCAN": 11.05, "PBEsol": 11.03, "RPBE": 10.06, "optB86b-vdW": 10.92}, {"member": "ordered TiAlN₂ (N site)", "r²SCAN": 14.96, "PBEsol": 14.17, "RPBE": 13.25, "optB86b-vdW": 14.21}, {"member": "ordered Ti₂CN (C site)", "r²SCAN": 10.6, "PBEsol": 9.92, "RPBE": 9.92, "optB86b-vdW": 9.99}, {"member": "ordered Ti₂CN (N site)", "r²SCAN": 11.91, "PBEsol": 11.45, "RPBE": 10.7, "optB86b-vdW": 11.46}, {"member": "V₂N (N site)", "r²SCAN": 11.0, "PBEsol": 11.01, "RPBE": 10.12, "optB86b-vdW": 10.75}, {"member": "hexagonal VN (N site)", "r²SCAN": 14.48, "PBEsol": 14.15, "RPBE": 13.06, "optB86b-vdW": 13.96}, {"member": "ZrN (N site)", "r²SCAN": 11.44, "PBEsol": 11.31, "RPBE": 10.5, "optB86b-vdW": 11.29}, {"member": "Nb₂N (N site)", "r²SCAN": 10.63, "PBEsol": 10.83, "RPBE": 9.91, "optB86b-vdW": 10.66}, {"member": "Nb₄N₃ (N site)", "r²SCAN": 11.2, "PBEsol": 11.17, "RPBE": 10.3, "optB86b-vdW": 11.03}, {"member": "hexagonal NbN (N site)", "r²SCAN": 12.79, "PBEsol": 12.52, "RPBE": 11.69, "optB86b-vdW": 12.49}, {"member": "orthorhombic MoN (N site)", "note": "Its own record lists a doubt.", "r²SCAN": 11.29, "PBEsol": 10.88, "RPBE": 10.02, "optB86b-vdW": 10.8}, {"member": "tetragonal Mo₂N (N site)", "note": "Its own record lists a doubt.", "r²SCAN": 10.37, "PBEsol": 10.65, "RPBE": 9.54, "optB86b-vdW": 10.42}, {"member": "HfN (N site)", "r²SCAN": 12.46, "PBEsol": 12.26, "RPBE": 11.3, "optB86b-vdW": 12.19}, {"member": "Ta₂N (N site)", "r²SCAN": 12.25, "PBEsol": 12.2, "RPBE": 11.31, "optB86b-vdW": 12.02}, {"member": "Ta₄N₅ (N site)", "r²SCAN": 9.29, "PBEsol": 8.69, "RPBE": 8.29, "optB86b-vdW": 8.74}, {"member": "Ta₅N₆ (N site)", "note": "Its own record lists a doubt.", "r²SCAN": 8.6, "PBEsol": 8.32, "RPBE": 7.76, "optB86b-vdW": 8.28}, {"member": "ordered Ta₄N₃ (N site)", "note": "Its own record lists a doubt.", "r²SCAN": 12.18, "PBEsol": 12.12, "RPBE": 11.15, "optB86b-vdW": 11.93}, {"member": "ordered TiTaN₂ (N site)", "r²SCAN": 11.97, "PBEsol": 12.27, "RPBE": 11.1, "optB86b-vdW": 12.03}, {"member": "ε-TaN (N site)", "note": "Its own record lists a doubt.", "r²SCAN": 13.36, "PBEsol": 12.85, "RPBE": 12.09, "optB86b-vdW": 12.81}, {"member": "θ-TaN (N site)", "r²SCAN": 14.16, "PBEsol": 13.75, "RPBE": 12.89, "optB86b-vdW": 13.71}, {"member": "NbO-type WN (N site)", "r²SCAN": 9.84, "PBEsol": 9.33, "RPBE": 8.91, "optB86b-vdW": 9.43}, {"member": "tetragonal W₂N (N site)", "note": "Its own record lists a doubt.", "r²SCAN": 12.3, "PBEsol": 12.02, "RPBE": 11.04, "optB86b-vdW": 11.88}], "agreement": {"margin": 0.05, "all methods": {"on_each_member's_sign": {"agree": 24, "disagree": 0}, "on_each_pair's_order": {"agree": 259, "disagree": 10, "too_close_to_tell": 7}}, "PBEsol against r²SCAN": {"on_each_member's_sign": {"agree": 24, "disagree": 0}, "on_each_pair's_order": {"agree": 260, "disagree": 9, "too_close_to_tell": 7}, "mean_difference": -0.253, "mean_absolute_difference_as_percent_of_the_mean_size": 2.7, "mean_absolute_difference_in_changes_between_members_as_percent_of_their_mean_size": 18.8}, "RPBE against r²SCAN": {"on_each_member's_sign": {"agree": 24, "disagree": 0}, "on_each_pair's_order": {"agree": 264, "disagree": 4, "too_close_to_tell": 8}, "mean_difference": -1.07, "mean_absolute_difference_as_percent_of_the_mean_size": 9.1, "mean_absolute_difference_in_changes_between_members_as_percent_of_their_mean_size": 15.5}, "optB86b-vdW against r²SCAN": {"on_each_member's_sign": {"agree": 24, "disagree": 0}, "on_each_pair's_order": {"agree": 263, "disagree": 5, "too_close_to_tell": 8}, "mean_difference": -0.339, "mean_absolute_difference_as_percent_of_the_mean_size": 3.0, "mean_absolute_difference_in_changes_between_members_as_percent_of_their_mean_size": 13.8}}}, {"quantity": "the migration barrier of the guest and a vacancy as a pair, along the easiest direction, in eV", "methods_and_checks": ["Calculated in the DFT code at 0 K, at r²SCAN's structures, which began from a learned potential's search. The other methods are single points. In compounds, activation energies were on average 51% off the measured ones, and 9 of 10 were too high. That misses our mark for the values."], "members": [{"member": "TiN (N site)", "r²SCAN": 3.02, "PBEsol": 2.95, "RPBE": 2.61, "optB86b-vdW": 2.92}, {"member": "ordered TiAlN₂ (N site)", "r²SCAN": 3.69, "PBEsol": 3.45, "RPBE": 3.2, "optB86b-vdW": 3.44}, {"member": "hexagonal VN (N site)", "note": "A host atom's hop limits the path, and atoms can take wrong sites well under its top. Cycles with two host atoms on wrong sites weren't tried, so the barrier is an upper bound. Its own record lists a doubt.", "r²SCAN": 4.32, "PBEsol": 4.31, "RPBE": 3.89, "optB86b-vdW": 4.19}, {"member": "ZrN (N site)", "r²SCAN": 3.06, "PBEsol": 3.09, "RPBE": 2.72, "optB86b-vdW": 3.09}, {"member": "hexagonal NbN (N site)", "note": "A host atom's hop limits the path, and atoms can take wrong sites well under its top. Cycles with two host atoms on wrong sites weren't tried, so the barrier is an upper bound. Its own record lists a doubt.", "r²SCAN": 4.25, "PBEsol": 3.79, "RPBE": 3.73, "optB86b-vdW": 3.82}, {"member": "HfN (N site)", "r²SCAN": 3.16, "PBEsol": 3.22, "RPBE": 2.83, "optB86b-vdW": 3.19}, {"member": "ordered TiTaN₂ (N site)", "r²SCAN": 2.85, "PBEsol": 2.78, "RPBE": 2.49, "optB86b-vdW": 2.79}, {"member": "θ-TaN (N site)", "note": "Its own record lists a doubt.", "r²SCAN": 4.7, "PBEsol": 4.26, "RPBE": 4.13, "optB86b-vdW": 4.26}], "agreement": {"margin": 0.05, "all methods": {"on_each_member's_sign": {"agree": 8, "disagree": 0}, "on_each_pair's_order": {"agree": 26, "disagree": 0, "too_close_to_tell": 2}}, "PBEsol against r²SCAN": {"on_each_member's_sign": {"agree": 8, "disagree": 0}, "on_each_pair's_order": {"agree": 26, "disagree": 0, "too_close_to_tell": 2}, "mean_difference": -0.15, "mean_absolute_difference_as_percent_of_the_mean_size": 4.8, "mean_absolute_difference_in_changes_between_members_as_percent_of_their_mean_size": 28.4}, "RPBE against r²SCAN": {"on_each_member's_sign": {"agree": 8, "disagree": 0}, "on_each_pair's_order": {"agree": 27, "disagree": 0, "too_close_to_tell": 1}, "mean_difference": -0.431, "mean_absolute_difference_as_percent_of_the_mean_size": 11.9, "mean_absolute_difference_in_changes_between_members_as_percent_of_their_mean_size": 12.7}, "optB86b-vdW against r²SCAN": {"on_each_member's_sign": {"agree": 8, "disagree": 0}, "on_each_pair's_order": {"agree": 27, "disagree": 0, "too_close_to_tell": 1}, "mean_difference": -0.169, "mean_absolute_difference_as_percent_of_the_mean_size": 5.1, "mean_absolute_difference_in_changes_between_members_as_percent_of_their_mean_size": 26.3}}}, {"quantity": "the activation energy at a fixed concentration of vacancies, in eV", "methods_and_checks": ["Calculated in the DFT code at 0 K, at r²SCAN's structures, which began from a learned potential's search. The other methods are single points. In compounds, activation energies were on average 51% off the measured ones, and 9 of 10 were too high. That misses our mark for the values."], "members": [{"member": "TiN (N site)", "r²SCAN": 2.7, "PBEsol": 2.69, "RPBE": 2.33, "optB86b-vdW": 2.66}, {"member": "ordered TiAlN₂ (N site)", "r²SCAN": 2.37, "PBEsol": 2.43, "RPBE": 2.1, "optB86b-vdW": 2.32}, {"member": "hexagonal VN (N site)", "note": "A host atom's hop limits the path, and atoms can take wrong sites well under its top. Cycles with two host atoms on wrong sites weren't tried, so the barrier is an upper bound. Its own record lists a doubt.", "r²SCAN": 3.3, "PBEsol": 3.41, "RPBE": 2.95, "optB86b-vdW": 3.26}, {"member": "ZrN (N site)", "r²SCAN": 2.8, "PBEsol": 2.91, "RPBE": 2.55, "optB86b-vdW": 2.87}, {"member": "hexagonal NbN (N site)", "note": "A host atom's hop limits the path, and atoms can take wrong sites well under its top. Cycles with two host atoms on wrong sites weren't tried, so the barrier is an upper bound. Its own record lists a doubt.", "r²SCAN": 3.69, "PBEsol": 3.24, "RPBE": 3.19, "optB86b-vdW": 3.29}, {"member": "HfN (N site)", "r²SCAN": 2.68, "PBEsol": 2.83, "RPBE": 2.43, "optB86b-vdW": 2.75}, {"member": "ordered TiTaN₂ (N site)", "r²SCAN": 2.28, "PBEsol": 1.55, "RPBE": 1.67, "optB86b-vdW": 1.75}, {"member": "θ-TaN (N site)", "note": "Its own record lists a doubt.", "r²SCAN": 4.13, "PBEsol": 3.73, "RPBE": 3.61, "optB86b-vdW": 3.74}], "agreement": {"margin": 0.05, "all methods": {"on_each_member's_sign": {"agree": 8, "disagree": 0}, "on_each_pair's_order": {"agree": 26, "disagree": 1, "too_close_to_tell": 1}}, "PBEsol against r²SCAN": {"on_each_member's_sign": {"agree": 8, "disagree": 0}, "on_each_pair's_order": {"agree": 26, "disagree": 1, "too_close_to_tell": 1}, "mean_difference": -0.145, "mean_absolute_difference_as_percent_of_the_mean_size": 8.4, "mean_absolute_difference_in_changes_between_members_as_percent_of_their_mean_size": 49.1}, "RPBE against r²SCAN": {"on_each_member's_sign": {"agree": 8, "disagree": 0}, "on_each_pair's_order": {"agree": 27, "disagree": 0, "too_close_to_tell": 1}, "mean_difference": -0.39, "mean_absolute_difference_as_percent_of_the_mean_size": 13.0, "mean_absolute_difference_in_changes_between_members_as_percent_of_their_mean_size": 21.3}, "optB86b-vdW against r²SCAN": {"on_each_member's_sign": {"agree": 8, "disagree": 0}, "on_each_pair's_order": {"agree": 26, "disagree": 0, "too_close_to_tell": 2}, "mean_difference": -0.164, "mean_absolute_difference_as_percent_of_the_mean_size": 6.6, "mean_absolute_difference_in_changes_between_members_as_percent_of_their_mean_size": 35.4}}}, {"quantity": "the binding energy of the lowest pair of the guest and a vacancy, positive where they attract, in eV", "methods_and_checks": ["Calculated in the DFT code at 0 K, at r²SCAN's structures, which began from a learned potential's search. The other methods are single points. In compounds, activation energies were on average 51% off the measured ones, and 9 of 10 were too high. That misses our mark for the values."], "members": [{"member": "TiN (N site)", "r²SCAN": 0.32, "PBEsol": 0.26, "RPBE": 0.28, "optB86b-vdW": 0.26}, {"member": "ordered TiAlN₂ (N site)", "r²SCAN": 1.32, "PBEsol": 1.01, "RPBE": 1.1, "optB86b-vdW": 1.12}, {"member": "hexagonal VN (N site)", "note": "A host atom's hop limits the path, and atoms can take wrong sites well under its top. Cycles with two host atoms on wrong sites weren't tried, so the barrier is an upper bound. Its own record lists a doubt.", "r²SCAN": 1.02, "PBEsol": 0.89, "RPBE": 0.94, "optB86b-vdW": 0.92}, {"member": "ZrN (N site)", "r²SCAN": 0.26, "PBEsol": 0.18, "RPBE": 0.18, "optB86b-vdW": 0.22}, {"member": "hexagonal NbN (N site)", "note": "A host atom's hop limits the path, and atoms can take wrong sites well under its top. Cycles with two host atoms on wrong sites weren't tried, so the barrier is an upper bound. Its own record lists a doubt.", "r²SCAN": 0.56, "PBEsol": 0.55, "RPBE": 0.54, "optB86b-vdW": 0.53}, {"member": "HfN (N site)", "r²SCAN": 0.48, "PBEsol": 0.39, "RPBE": 0.4, "optB86b-vdW": 0.44}, {"member": "ordered TiTaN₂ (N site)", "r²SCAN": 0.57, "PBEsol": 1.23, "RPBE": 0.82, "optB86b-vdW": 1.04}, {"member": "θ-TaN (N site)", "note": "Its own record lists a doubt.", "r²SCAN": 0.57, "PBEsol": 0.53, "RPBE": 0.53, "optB86b-vdW": 0.52}], "agreement": {"margin": 0.05, "all methods": {"on_each_member's_sign": {"agree": 8, "disagree": 0}, "on_each_pair's_order": {"agree": 22, "disagree": 2, "too_close_to_tell": 4}}, "PBEsol against r²SCAN": {"on_each_member's_sign": {"agree": 8, "disagree": 0}, "on_each_pair's_order": {"agree": 23, "disagree": 2, "too_close_to_tell": 3}, "mean_difference": -0.0075, "mean_absolute_difference_as_percent_of_the_mean_size": 27.1, "mean_absolute_difference_in_changes_between_members_as_percent_of_their_mean_size": 67.5}, "RPBE against r²SCAN": {"on_each_member's_sign": {"agree": 8, "disagree": 0}, "on_each_pair's_order": {"agree": 25, "disagree": 0, "too_close_to_tell": 3}, "mean_difference": -0.0387, "mean_absolute_difference_as_percent_of_the_mean_size": 15.9, "mean_absolute_difference_in_changes_between_members_as_percent_of_their_mean_size": 33.5}, "optB86b-vdW against r²SCAN": {"on_each_member's_sign": {"agree": 8, "disagree": 0}, "on_each_pair's_order": {"agree": 23, "disagree": 1, "too_close_to_tell": 4}, "mean_difference": -0.00625, "mean_absolute_difference_as_percent_of_the_mean_size": 19.4, "mean_absolute_difference_in_changes_between_members_as_percent_of_their_mean_size": 45.6}}}]}